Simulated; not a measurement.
{"formula": "CoMnAlO4", "space_group": "P4_122", "property": "relaxed structure and formation energy", "method": {"name": "r²SCAN+U (U = 2.3 eV on Co and 1.7 eV on Mn)", "program": "dft", "known_error": "On oxides and halides with a U in our tests, it missed measured formation enthalpies by 0.03 eV per atom and volumes by 1% on average. Its competing phases and elements may have used any of our builds. Put on one zero, their energies agreed within 0.13 meV per atom in nine of ten, but about one magnetic run in fifty ended in another state."}, "notes": ["A learned potential took the relaxation's first steps, and DFT finished it. No distortion of lower symmetry was looked for, except any that an order of spins or orbitals brings, so the crystal may be unstable against one.", "The hull is built from a list of measured and predicted phases of these elements, in the same method. Most of those were relaxed by a learned potential and then loosely by DFT, which in a few left the potential's cell as it was.", "The energies of the metals with a U, and of O₂, F₂ and Cl₂, each have a shift that is fitted to measured formation enthalpies.", "A label such as O1 counts that element's sites, in the structure's order.", "The formation energy is relative to Co's fitted energy, Mn's fitted energy, fcc Al and O₂'s fitted energy.", "Our list of phases has no other structure of this formula, so none was compared.", "Its gap is called direct or indirect in the zone of the magnetic cell, which is twice as large as the crystal's primitive cell and folds its bands.", "In our tests on oxides, the gap in r²SCAN with a U missed measured ones by 0.5 eV on average, and was about as often too wide as too narrow.", "r²SCAN+U can choose the wrong magnetic order, or give one to a crystal that really has none."], "structure": {"cell": {"a": 5.792, "c": 8.208}, "sites": [["Co", "4a", 0, 0.2539, 0], ["Mn", "4c", 0.2453, 0.2453, 0.375], ["Al", "4b", 0.5, 0.2532, 0], ["O", "8d", 0.0365, 0.2535, 0.7654], ["O", "8d", 0.254, 0.4727, 0.9829]], "relaxed_in": "r²SCAN+U (U = 2.3 eV on Co and 1.7 eV on Mn)", "before_relaxation": {"source": "a calculated one from the Open Quantum Materials Database", "space_group": "P4_122", "cell": {"a": 5.805, "c": 8.213}, "sites": [["Co", "4a", 0, 0.2543, 0], ["Mn", "4c", 0.244, 0.244, 0.375], ["Al", "4b", 0.5, 0.2538, 0], ["O", "8d", 0.0373, 0.2539, 0.7656], ["O", "8d", 0.2543, 0.4733, 0.9837]]}}, "values": {"formation_energy_eV_per_atom": -2.268, "energy_above_hull_meV_per_atom": 68, "band_gap_eV": 2.12, "gap_is_direct": false, "least_direct_gap_eV": 2.18, "density_g_per_cm3": 4.94, "volume_Å3_per_atom": 9.84, "magnetic_order": "antiferromagnetic", "kind_of_order_is_decided_in_this_method": true, "net_moment_μB_per_formula_unit": 0.0, "dimensions_of_bonding": 3, "is_polar": false, "nearest_neighbours_Å": {"Al–O": 1.91, "Co–O": 1.94, "Mn–O": 2.0}, "neighbours": {"Co": "6 O (4 at 1.94 and 2 at 1.95 Å) [CoO₆ octahedron, angles 81 to 99°]", "Mn": "4 O (2 at 2.00 and 2 at 2.01 Å) [MnO₄ tetrahedron]", "Al": "6 O (2 at 1.91 and 4 at 1.92 Å) [AlO₆ octahedron, angles 82 to 98°]", "O1": "1 Al at 1.91 Å, 2 Co at 1.94 Å and 1 Mn at 2.00 Å", "O2": "2 Al at 1.92 Å, 1 Co at 1.95 Å and 1 Mn at 2.01 Å"}, "shortest_distances_of_other_pairs_Å": {"Al–Al": 2.88, "Co–Al": 2.9, "Co–Co": 2.92, "Co–Mn": 3.38, "Mn–Al": 3.4, "Mn–Mn": 3.51}, "lowest_mixture_of_other_formulas": [{"formula": "CoAl2O4", "space_group": "Fd-3m", "share_of_atoms": 0.5, "formation_energy_eV_per_atom": -2.834, "structure_is_from": "the Materials Project"}, {"formula": "CoMn2O4", "space_group": "I4_1/amd", "share_of_atoms": 0.5, "formation_energy_eV_per_atom": -1.839, "structure_is_from": "the Materials Project"}], "energy_above_that_mixture_meV_per_atom": 68}, "notes_on_the_results": {"notes": ["Through its 6 O, Co shares edges with 2 Co and 4 Al, and corners with 6 Mn. Through its 4 O, Mn shares corners with 6 Co and 6 Al. Through its 6 O, Al shares edges with 4 Co and 2 Al, and corners with 6 Mn.", "Occupations of the d shells' natural orbitals, out of 1 for each spin, with U = 2.3 eV on Co and 1.7 eV on Mn: Co, majority 1.00 × 2, 0.99, 0.36, 0.31 and minority 1.00 × 2, 0.99, 0.33, 0.30; Mn, majority 1.00, 0.99, 0.98 × 3 and minority 0.08 × 3, 0.03 × 2."]}, "run_times": {"relaxation_and_ground_state": ["The learned potential PET-OMat, first guess at the structure, which DFT may not use (28 atoms): 10 s on 4 vCPUs (Intel Xeon).", "r²SCAN+U single point, 14 runs (28 atoms, spin-polarised): from 28 s (32 k-points, light settings) to 5.1 min (32 k-points) on 4 vCPUs (AMD EPYC), summing to 31 min.", "r²SCAN+U single point, 15 runs (spin-polarised): from 20 s (56 atoms, 16 k-points, light settings) to 3.8 min (56 atoms, 96 k-points) on 16 vCPUs (AMD EPYC), summing to 16 min.", "r²SCAN+U search for the lowest filling of the orbitals, 2 runs (28 atoms, 8 k-points, spin-polarised, light settings): 12 to 16 min each on 4 vCPUs (AMD EPYC).", "r²SCAN+U relaxation, 4 runs (spin-polarised): from 35 s (28 atoms, 32 k-points, 4 steps) to 2.0 min (56 atoms, 16 k-points, 6 steps) on 16 vCPUs (AMD EPYC), summing to 4.1 min.", "r²SCAN+U single point with band energies, 2 runs (56 atoms, 96 k-points, spin-polarised): 3.5 min (bands at 53 k-points) and 3.9 min (bands at 10 k-points) on 16 vCPUs (AMD EPYC).", "Together these used 11 vCPU-hours."]}}